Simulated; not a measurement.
{"series": "Guests put into the same voids of amorphous Ti₄₂Si₈N₅₀, in which only the guest changes", "guest": "Na", "host": "amorphous Ti₄₂Si₈N₅₀", "what": "One extra Na atom, put in turn into each cell's roomiest void and the roomiest that lies 4.5 Å or more from that, and the lowest way that was found out of the place in which it comes to rest. That can be the site of a host atom, which it has pushed away. These are single hops, often uphill or with neighbours moving too, and not a path across the film.", "method": "Plane-wave PAW DFT in our DFT code, in neutral cells at the host's own lattice, with a Gaussian smearing of 0.1 eV and no vibrational terms. r²SCAN relaxed the atoms to about 0.025 eV/Å, and ran climbing-image elastic bands to 0.06, at the one k-point (¼, ¼, ¼) and without the program's default test that a top has only one unstable direction. Its energies are single points with a search for lower electronic states, on a shifted 2×2×2 mesh, with a smooth cutoff centred on 510 eV, and are extrapolated to no smearing. PBEsol and RPBE have the same structures, scaled to the host's volume in that functional, with no relaxation or search of their own, so a very low barrier can come out negative. They start from r²SCAN's state, or for a foreign guest from V to Ni afresh, with a moment on it.", "search": "The learned potential PET-MAD-S 1.6 let the guest fall, up to six times, to any lower state that it found within 2 Å or behind a barrier under 0.3 eV. It then pulled it in up to 16 directions until it rested in a well 2 Å or more away, and relaxed up to six of those paths. r²SCAN ran up to four of the lowest. From r²SCAN's start, another learned potential then made bands to up to 32 points around the guest, and r²SCAN ran up to three of the lowest. Where r²SCAN met a lower start, both searches proposed again from there, for up to six rounds in all. r²SCAN's lowest band from the last start that moves the guest 1.8 Å or more is given, with any that ends in a well preferred.", "definitions": "The solution energy is the cell's with the guest, less the host's and that of an atom of the guest's element. Where the host relaxed to a lower state once the guest was taken out, that state is the reference (host_settled_by_eV). The barrier is the path's top over its start, and the top over the element is the sum of those two. Any settling of the glass along the path counts in its top and end. Where the guest's resting place includes the chief moves of a still lower state, which the same cell reached once a guest was taken out in another run, that one is the reference (host_settled_in_another_run_by_eV). An element's reference is its crystal, relaxed in each functional: body-centred cubic Na. A rate is (kT/h) exp(−barrier/kT), with that prefactor assumed, for a guest that is already at the start. It ignores the hop back, and so is no rate of diffusion. Neighbours lie within 0.45 Å of the sum of the two covalent radii. Charges and volumes are Bader's, and are null where the program warned of unstable basins at or beside the guest, and for Be, whose charges proved erratic. Moments are Hirshfeld's, and in a host that is otherwise no magnet a small one on the cell alone may be an artefact. atoms_near lists those within 3.6 Å of the guest, by their x, y and z from it in Å. band is at the one k-point, and gives each image's distance of the guest from its start in Å, and its energy in eV. Of the other bands, an unfinished one was usually stopped as too high, so its top is no saddle, and one to no well ends under 0.05 eV below its top. band's_warnings are the program's own codes. estimated_change_at_a_relaxed_volume_eV comes from the pressures and the bulk modulus, and isn't included in any value.", "lab_check": "This missed its check. It rests on three loose measurements of Cu's activation energy, with a mark of 25% on average. The last probably includes the energy of solution, and our mean top over the element is 58% under it. We found no value that we could use for amorphous Ta–N, Ta–Si–N, Ti–Si–N, W–N or a carbide. In 32 scored cases in metallic glasses the same barrier was on average 53% off, and too low in all. So these single hops' barriers and rates shouldn't be taken for those of long-range diffusion. No solution energy was checked.", "known_errors": "Sites differ, so in nitrides and carbides a case's mean solution energy has a standard error of about 0.24 eV (34% of its typical size), and its mean barrier one of 0.23 eV (18%). In other hosts those are 0.16 eV (26%) and 0.18 eV (16%). A missed path leaves a barrier too high, and a missed site leaves a solution energy too high and usually its barrier too low. A settling of the glass that no run exposed counts as binding, and leaves a solution energy too low. The later rounds of the search lowered the first round's top by over 0.1 eV in 161 of 791 voids. In 5% of hops the motion across the top is chiefly the host's, so the barrier of the guest's own step may differ. In 15 cases, a search twice as hard from another seed moved 90 solution energies by a mean of 0.24 eV (31% of their mean size): 22 down and 14 up by over 0.1 eV, and at worst by 2.0. It moved 88 barriers by a mean of 0.29 eV (22% of their mean size): 22 down and 24 up by over 0.1 eV, and at worst by 2.5. It moved those 15 cases' mean barriers by a mean of 0.16 eV (12% of their mean size). Going from the one k-point to the mesh moved 1309 barriers of voids and vacancies by a mean of 0.05 eV (5% of their mean size), and a 3×3×3 mesh then moved 16 voids' barriers by a mean of 0.02 eV (1% of their mean size). VASP's r²SCAN, on the same structures, differed from 23 barriers by a mean of 0.005 eV (0.5% of their mean size). The test of a top's order left 13 voids' barriers unchanged, 12 of them in metallic glasses. Three more, in trial cells of nitrides, gave no comparison, as the repeat found a lower start. No larger cell was tried.", "the_host": {"cells": "3 periodic cells with no surface, chosen from four or five for a low energy and no strong Bragg peak, though so small a cell can be partly ordered or demixed. Learned potentials quenched them from the melt (NEP89, under 1 GPa, at about 100 and 400 K/ps; PET-MAD-S 1.6 at about 200 K/ps), with springs to keep hot anions from pairing. The learned PET-MAD-S 1.6 annealed each briefly and kept whichever of 560 or more local disturbances, swaps of unlike atoms among them, lowered it, and r²SCAN relaxed it to about zero stress. Such a glass can still settle further, and a deposited film can be more porous, less pure or crystalline.", "atoms_in_a_cell": {"N": 60, "Si": 10, "Ti": 50}, "in_r²SCAN_without_spin": {"density_g_cm3": 4.37, "one_cell's_rough_bulk_modulus_GPa": 180, "states_at_the_Fermi_level_per_eV_and_atom": 0.34, "mean_Bader_charges_e": {"N": -1.82, "Si": 1.97, "Ti": 1.79}}}, "over_the_voids": {"solution_energy_eV": {"count": 6, "mean": {"PBEsol": -0.35, "RPBE": 0.04}, "r²SCAN's_standard_error": 0.25, "methods'_agreement_beyond_0.05_eV": {"on_each_member's_sign": {"agree": 5, "disagree": 1}, "on_each_pair's_order": {"agree": 14, "disagree": 0, "too_close_to_tell": 1}}}, "barrier_eV": {"count": 6, "mean": {"r²SCAN": 1.81, "PBEsol": 1.71, "RPBE": 1.63}, "r²SCAN's_standard_error": 0.25, "methods'_agreement_beyond_0.05_eV": {"on_each_member's_sign": {"agree": 6, "disagree": 0}, "on_each_pair's_order": {"agree": 13, "disagree": 1, "too_close_to_tell": 1}}}, "top_over_the_element_eV": {"count": 6, "mean": {"r²SCAN": 1.57, "PBEsol": 1.36, "RPBE": 1.67}, "r²SCAN's_range": [1.2, 1.96], "r²SCAN's_standard_error": 0.1, "methods'_agreement_beyond_0.05_eV": {"on_each_member's_sign": {"agree": 6, "disagree": 0}, "on_each_pair's_order": {"agree": 9, "disagree": 4, "too_close_to_tell": 2}}}}, "voids": [{"cell": 1, "solution_energy_eV": {"r²SCAN": -0.56, "RPBE": -0.19}, "barrier_eV": {"r²SCAN": 1.76, "PBEsol": 1.68, "RPBE": 1.63}, "top_over_the_element_eV": {"r²SCAN": 1.2, "PBEsol": 1.14, "RPBE": 1.44}, "end_over_start_eV": {"r²SCAN": 1.11, "PBEsol": 1.04}, "log10_of_the_hop's_rate_per_s": {"100 °C": {"r²SCAN": -10.8, "PBEsol": -9.9, "RPBE": -9.1, "spread": 1.7}, "400 °C": {"r²SCAN": 0.0, "PBEsol": 0.5, "RPBE": 1.0, "spread": 1.0}}, "in_r²SCAN": {"start's_distance_from_the_void_Å": 0.3, "at_the_start": {"neighbours": {"N": {"count": 6, "shortest_Å": 2.41, "mean_Å": 2.53}, "Si": {"count": 3, "shortest_Å": 2.83, "mean_Å": 2.86}, "Ti": {"count": 8, "shortest_Å": 2.88, "mean_Å": 3.29}}, "charge_e": 0.84, "volume_Å³": 7.5, "moment_μB": 0.0, "cell's_moment_μB": 0.5}, "host_atoms_displaced_over_1_Å_at_the_start": {}, "rise_in_the_cell's_pressure_on_insertion_GPa": 0.79, "estimated_change_at_a_relaxed_volume_eV": {"solution_energy": -0.01, "barrier": -0.03}, "at_the_top": {"neighbours": {"N": {"count": 5, "shortest_Å": 2.1, "mean_Å": 2.39}, "Si": {"count": 1, "shortest_Å": 2.53, "mean_Å": 2.53}, "Ti": {"count": 5, "shortest_Å": 2.47, "mean_Å": 2.96}}, "charge_e": 0.81, "volume_Å³": 7.3, "moment_μB": 0.0}, "moving_most_across_the_top": "the guest", "at_the_end": {"neighbours": {"N": {"count": 6, "shortest_Å": 2.33, "mean_Å": 2.49}, "Si": {"count": 2, "shortest_Å": 2.81, "mean_Å": 2.99}, "Ti": {"count": 7, "shortest_Å": 2.64, "mean_Å": 2.95}}, "charge_e": 0.81, "volume_Å³": 7.2, "moment_μB": 0.0}, "jump_Å": 3.53, "neighbours_left_behind": 12, "other_atoms_that_moved_over_1_Å": [], "band": [[0.0, 0.0], [0.6, 0.23], [1.1, 0.65], [1.7, 1.46], [2.2, 1.75], [2.7, 1.57], [3.2, 1.27], [3.5, 1.12]], "other_bands'_tops_eV": ["1.75", "3.34 (unfinished)", "5.03 (unfinished)"], "moved_with_spin": false, "rise_in_the_cell's_pressure_from_start_to_top_GPa": 0.56}}, {"cell": 1, "doubts": ["Some of these results are doubtful; see the notes after them."], "solution_energy_eV": {"r²SCAN": -0.63, "PBEsol": -0.68, "RPBE": -0.22}, "barrier_eV": {"r²SCAN": 2.15, "PBEsol": 2.29, "RPBE": 1.97}, "top_over_the_element_eV": {"r²SCAN": 1.52, "PBEsol": 1.61, "RPBE": 1.76}, "end_over_start_eV": {"r²SCAN": 1.58, "PBEsol": 1.55, "RPBE": 1.36}, "log10_of_the_hop's_rate_per_s": {"100 °C": {"r²SCAN": -16.2, "PBEsol": -18.0, "RPBE": -13.8, "spread": 4.2}, "400 °C": {"r²SCAN": -3.0, "PBEsol": -4.0, "RPBE": -1.6, "spread": 2.4}}, "in_r²SCAN": {"start's_distance_from_the_void_Å": 0.1, "at_the_start": {"neighbours": {"N": {"count": 5, "shortest_Å": 2.34, "mean_Å": 2.46}, "Si": {"count": 2, "shortest_Å": 2.81, "mean_Å": 3.0}, "Ti": {"count": 11, "shortest_Å": 2.88, "mean_Å": 3.28}}, "charge_e": 0.83, "volume_Å³": 7.6, "moment_μB": 0.0}, "host_atoms_displaced_over_1_Å_at_the_start": {}, "rise_in_the_cell's_pressure_on_insertion_GPa": 0.4, "estimated_change_at_a_relaxed_volume_eV": {"solution_energy": 0.0, "barrier": -0.03}, "at_the_top": {"neighbours": {"N": {"count": 5, "shortest_Å": 2.43, "mean_Å": 2.45}, "Si": {"count": 1, "shortest_Å": 2.72, "mean_Å": 2.72}, "Ti": {"count": 8, "shortest_Å": 2.87, "mean_Å": 3.22}}, "charge_e": 0.84, "volume_Å³": 7.8, "moment_μB": 0.0, "cell's_moment_μB": 0.8, "atoms_near": "N -2.26 -0.13 -0.88; N -0.14 -2.42 -0.20; N -0.71 2.25 0.62; N 1.34 1.35 -1.56; N 0.74 0.75 2.23; Si 2.51 0.27 -1.03; N 2.21 -1.44 -1.04; Ti -1.75 -1.91 -1.24; Ti -2.37 1.87 -0.40; Ti -1.47 1.23 2.39; Ti 0.31 2.90 -1.00; Ti 1.76 -2.55 0.71; N 3.22 0.35 0.62; Si 2.50 0.82 2.11; Ti 0.86 2.78 1.76; Ti 1.01 -2.84 -1.77; N -0.15 -1.56 -3.14; N 0.65 -2.36 2.52"}, "moving_most_across_the_top": "Ti, 4.1 Å from the guest", "at_the_end": {"neighbours": {"N": {"count": 6, "shortest_Å": 2.31, "mean_Å": 2.47}, "Si": {"count": 1, "shortest_Å": 3.09, "mean_Å": 3.09}, "Ti": {"count": 10, "shortest_Å": 2.93, "mean_Å": 3.2}}, "charge_e": 0.84, "volume_Å³": 7.5, "moment_μB": 0.0, "cell's_moment_μB": 0.1}, "jump_Å": 2.81, "neighbours_left_behind": 10, "other_atoms_that_moved_over_1_Å": ["Ti 2.9"], "band": [[0.0, 0.0], [0.2, 0.26], [0.3, 1.74], [0.3, 1.82], [0.4, 1.73], [0.5, 1.94], [0.5, 2.2], [0.6, 1.93], [1.2, 2.02], [2.1, 1.85], [2.8, 1.6]], "other_bands'_tops_eV": ["3.31 (unfinished)", "3.31 (unfinished)", "4.56 (unfinished)", "4.60 (unfinished)"], "moved_with_spin": false, "rise_in_the_cell's_pressure_from_start_to_top_GPa": 0.88}, "notes_on_the_results": {"doubts": ["The motion across the top is chiefly that of other atoms, so the barrier of the hopping atom's own step may differ."]}}, {"cell": 2, "barrier_eV": {"PBEsol": 2.2, "RPBE": 2.29}, "end_over_start_eV": {"PBEsol": 1.92, "RPBE": 1.96}, "log10_of_the_hop's_rate_per_s": {"100 °C": {"r²SCAN": -22.7, "PBEsol": -16.8, "RPBE": -18.0, "spread": 5.9}, "400 °C": {"r²SCAN": -6.6, "PBEsol": -3.3, "RPBE": -4.0, "spread": 3.3}}, "host_settled_in_another_run_by_eV": {"r²SCAN": 0.22}, "in_r²SCAN": {"start's_distance_from_the_void_Å": 0.9, "at_the_start": {"neighbours": {"N": {"count": 3, "shortest_Å": 2.28, "mean_Å": 2.32}, "Si": {"count": 2, "shortest_Å": 2.92, "mean_Å": 2.95}, "Ti": {"count": 5, "shortest_Å": 2.85, "mean_Å": 3.22}}, "charge_e": 0.84, "volume_Å³": 8.3, "moment_μB": 0.0, "cell's_moment_μB": 0.6}, "host_atoms_displaced_over_1_Å_at_the_start": {"N": 2, "Si": 1, "Ti": 2}, "rise_in_the_cell's_pressure_on_insertion_GPa": 1.14, "estimated_change_at_a_relaxed_volume_eV": {"solution_energy": -0.03, "barrier": -0.03}, "at_the_top": {"neighbours": {"N": {"count": 3, "shortest_Å": 2.25, "mean_Å": 2.44}, "Si": {"count": 3, "shortest_Å": 2.9, "mean_Å": 2.93}, "Ti": {"count": 5, "shortest_Å": 2.74, "mean_Å": 3.15}}, "charge_e": 0.81, "volume_Å³": 8.2, "moment_μB": 0.0, "cell's_moment_μB": 0.6, "atoms_near": "N 1.77 1.16 0.77; N 1.04 0.50 -2.06; N -1.99 -0.81 -1.65; Ti -2.18 -1.65 0.17; N -2.56 -0.05 1.23; Si -2.26 1.67 0.75; Si 0.46 -1.23 2.62; Si 0.83 2.29 1.66; N -0.96 2.08 1.89; Ti 2.28 1.60 -1.09; Ti -0.48 -0.22 -2.98; Ti 2.16 -1.22 -2.28; N 0.29 -2.04 -2.76; N -1.38 1.65 -2.72"}, "moving_most_across_the_top": "Si, 2.9 Å from the guest", "at_the_end": {"neighbours": {"N": {"count": 4, "shortest_Å": 2.28, "mean_Å": 2.49}, "Si": {"count": 3, "shortest_Å": 2.79, "mean_Å": 2.88}, "Ti": {"count": 4, "shortest_Å": 2.73, "mean_Å": 3.03}}, "charge_e": 0.82, "volume_Å³": 7.9, "moment_μB": 0.0, "cell's_moment_μB": 0.7}, "jump_Å": 4.4, "neighbours_left_behind": 9, "other_atoms_that_moved_over_1_Å": ["Si 2.0", "Si 1.8", "Ti 1.2"], "band": [[0.0, 0.0], [0.0, 0.66], [0.1, 1.28], [0.2, 1.95], [0.5, 1.55], [0.3, 1.98], [1.2, 2.25], [2.4, 2.33], [3.3, 2.44], [4.3, 2.63], [4.4, 2.16]], "other_bands'_tops_eV": ["2.89", "3.32 (unfinished)", "3.34 (unfinished)"], "moved_with_spin": false, "rise_in_the_cell's_pressure_from_start_to_top_GPa": 0.39}}, {"cell": 2, "barrier_eV": {"PBEsol": 0.77, "RPBE": 0.65}, "end_over_start_eV": {"PBEsol": 0.54, "RPBE": 0.39}, "log10_of_the_hop's_rate_per_s": {"100 °C": {"r²SCAN": 0.7, "PBEsol": 2.5, "RPBE": 4.1, "spread": 3.4}, "400 °C": {"r²SCAN": 6.4, "PBEsol": 7.4, "RPBE": 8.3, "spread": 1.9}}, "in_r²SCAN": {"start's_distance_from_the_void_Å": 0.1, "at_the_start": {"neighbours": {"N": {"count": 7, "shortest_Å": 2.24, "mean_Å": 2.5}, "Si": {"count": 2, "shortest_Å": 2.52, "mean_Å": 2.78}, "Ti": {"count": 7, "shortest_Å": 2.74, "mean_Å": 2.97}}, "charge_e": 0.81, "volume_Å³": 6.8, "moment_μB": 0.0}, "host_atoms_displaced_over_1_Å_at_the_start": {}, "rise_in_the_cell's_pressure_on_insertion_GPa": 0.92, "estimated_change_at_a_relaxed_volume_eV": {"solution_energy": -0.02, "barrier": -0.07}, "at_the_top": {"neighbours": {"N": {"count": 5, "shortest_Å": 2.12, "mean_Å": 2.33}, "Si": {"count": 2, "shortest_Å": 2.51, "mean_Å": 2.7}, "Ti": {"count": 6, "shortest_Å": 2.6, "mean_Å": 3.05}}, "charge_e": 0.81, "volume_Å³": 7.1, "moment_μB": 0.0, "cell's_moment_μB": 0.4}, "moving_most_across_the_top": "the guest", "at_the_end": {"neighbours": {"N": {"count": 4, "shortest_Å": 2.25, "mean_Å": 2.39}, "Si": {"count": 1, "shortest_Å": 2.43, "mean_Å": 2.43}, "Ti": {"count": 6, "shortest_Å": 2.74, "mean_Å": 2.94}}, "charge_e": 0.8, "volume_Å³": 7.6, "moment_μB": 0.0, "cell's_moment_μB": 0.4}, "jump_Å": 2.59, "neighbours_left_behind": 9, "other_atoms_that_moved_over_1_Å": ["N 1.3", "Si 1.2"], "band": [[0.0, 0.0], [0.3, 0.64], [0.4, 0.97], [0.4, 0.57], [1.0, 0.73], [1.7, 0.98], [2.6, 0.78]], "other_bands'_tops_eV": ["0.98", "2.65 (unfinished)", "3.25 (unfinished)"], "proposed_paths_that_gave_no_band": 1, "moved_with_spin": false, "rise_in_the_cell's_pressure_from_start_to_top_GPa": 1.1}}, {"cell": 3, "solution_energy_eV": {"r²SCAN": -0.14, "RPBE": 0.13}, "barrier_eV": {"r²SCAN": 2.1, "PBEsol": 1.87, "RPBE": 2.0}, "top_over_the_element_eV": {"r²SCAN": 1.96, "PBEsol": 1.64, "RPBE": 2.13}, "end_over_start_eV": {"r²SCAN": 1.78, "PBEsol": 1.53, "RPBE": 1.73}, "log10_of_the_hop's_rate_per_s": {"100 °C": {"r²SCAN": -15.5, "PBEsol": -12.4, "RPBE": -14.2, "spread": 3.1}, "400 °C": {"r²SCAN": -2.6, "PBEsol": -0.9, "RPBE": -1.9, "spread": 1.7}}, "in_r²SCAN": {"start's_distance_from_the_void_Å": 0.3, "at_the_start": {"neighbours": {"N": {"count": 5, "shortest_Å": 2.35, "mean_Å": 2.48}, "Si": {"count": 1, "shortest_Å": 2.79, "mean_Å": 2.79}, "Ti": {"count": 8, "shortest_Å": 2.84, "mean_Å": 3.12}}, "charge_e": 0.82, "volume_Å³": 7.6, "moment_μB": 0.0}, "host_atoms_displaced_over_1_Å_at_the_start": {"N": 1}, "rise_in_the_cell's_pressure_on_insertion_GPa": 1.31, "estimated_change_at_a_relaxed_volume_eV": {"solution_energy": -0.05, "barrier": 0.01}, "at_the_top": {"neighbours": {"N": {"count": 5, "shortest_Å": 2.17, "mean_Å": 2.42}, "Si": {"count": 1, "shortest_Å": 2.99, "mean_Å": 2.99}, "Ti": {"count": 8, "shortest_Å": 2.62, "mean_Å": 3.04}}, "charge_e": 0.81, "volume_Å³": 7.5, "moment_μB": 0.0}, "moving_most_across_the_top": "Ti, 3.3 Å from the guest", "at_the_end": {"neighbours": {"N": {"count": 6, "shortest_Å": 2.21, "mean_Å": 2.46}, "Ti": {"count": 8, "shortest_Å": 2.55, "mean_Å": 3.03}}, "charge_e": 0.82, "volume_Å³": 7.3, "moment_μB": 0.0}, "jump_Å": 2.45, "neighbours_left_behind": 9, "other_atoms_that_moved_over_1_Å": ["Ti 1.7"], "band": [[0.0, 0.0], [0.3, 0.1], [0.8, 0.45], [1.3, 0.7], [1.6, 0.96], [1.8, 1.6], [1.9, 2.05], [2.1, 1.9], [2.3, 1.83], [2.5, 1.79]], "other_bands'_tops_eV": ["2.74 (unfinished)"], "moved_with_spin": false, "rise_in_the_cell's_pressure_from_start_to_top_GPa": -0.19}}, {"cell": 3, "solution_energy_eV": {"r²SCAN": 0.34, "PBEsol": 0.09}, "barrier_eV": {"r²SCAN": 1.32, "PBEsol": 1.46, "RPBE": 1.21}, "top_over_the_element_eV": {"r²SCAN": 1.66, "PBEsol": 1.55, "RPBE": 1.76}, "end_over_start_eV": {"r²SCAN": 0.5, "PBEsol": 0.75, "RPBE": 0.52}, "log10_of_the_hop's_rate_per_s": {"100 °C": {"r²SCAN": -5.0, "PBEsol": -6.9, "RPBE": -3.5, "spread": 3.4}, "400 °C": {"r²SCAN": 3.3, "PBEsol": 2.2, "RPBE": 4.1, "spread": 1.9}}, "in_r²SCAN": {"start's_distance_from_the_void_Å": 0.3, "at_the_start": {"neighbours": {"N": {"count": 6, "shortest_Å": 2.28, "mean_Å": 2.54}, "Si": {"count": 2, "shortest_Å": 2.78, "mean_Å": 2.83}, "Ti": {"count": 7, "shortest_Å": 2.85, "mean_Å": 3.09}}, "charge_e": 0.81, "volume_Å³": 7.6, "moment_μB": 0.0}, "host_atoms_displaced_over_1_Å_at_the_start": {}, "rise_in_the_cell's_pressure_on_insertion_GPa": 0.25, "estimated_change_at_a_relaxed_volume_eV": {"solution_energy": 0.0, "barrier": -0.05}, "at_the_top": {"neighbours": {"N": {"count": 4, "shortest_Å": 2.15, "mean_Å": 2.29}, "Si": {"count": 1, "shortest_Å": 2.49, "mean_Å": 2.49}, "Ti": {"count": 3, "shortest_Å": 2.56, "mean_Å": 2.74}}, "charge_e": 0.81, "volume_Å³": 7.6, "moment_μB": 0.0}, "moving_most_across_the_top": "the guest", "at_the_end": {"neighbours": {"N": {"count": 6, "shortest_Å": 2.24, "mean_Å": 2.43}, "Si": {"count": 2, "shortest_Å": 2.6, "mean_Å": 2.68}, "Ti": {"count": 7, "shortest_Å": 2.64, "mean_Å": 3.18}}, "charge_e": 0.83, "volume_Å³": 7.0, "moment_μB": 0.0}, "jump_Å": 2.42, "neighbours_left_behind": 8, "other_atoms_that_moved_over_1_Å": ["Ti 1.9"], "band": [[0.0, 0.0], [0.1, 0.87], [0.1, 0.59], [0.1, 0.49], [0.3, 0.67], [1.3, 1.35], [2.4, 0.5]], "other_bands'_tops_eV": ["2.26", "2.30", "1.65 (to no well)"], "moved_with_spin": false, "rise_in_the_cell's_pressure_from_start_to_top_GPa": 1.22}}], "run_times": ["a search for paths on the learned potential PET-MAD-S 1.6 (121 atoms): 9,558 s on 16 vCPUs (AMD EPYC).", "r²SCAN relaxations and elastic bands in our DFT code, for a guest in a void, 12 runs (121 atoms): 23 to 121 s each on one H100.", "searches for saddles and their ends with a learned potential, and not DFT, 6 runs (121 atoms): 19 to 53 s each on one shared H100.", "searches for lower electronic states, and single points in r²SCAN, PBEsol and RPBE, in our DFT code, 7 runs (120 to 121 atoms): 41 to 143 s each on one H100.", "r²SCAN relaxation of an element's crystal in our DFT code (1 atoms): 8 s on 8 vCPUs (AMD EPYC).", "PBEsol relaxation of an element's crystal in our DFT code (1 atoms): 6 s on 8 vCPUs (AMD EPYC).", "RPBE relaxation of an element's crystal in our DFT code (1 atoms): 7 s on 8 vCPUs (AMD EPYC).", "searches for lower electronic states, and single points in r²SCAN, PBEsol and RPBE, in our DFT code, 2 runs (120 atoms): 40 to 43 s each on one H200."]}